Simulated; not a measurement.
{"formula": "Cs4Bi2CdCl12", "space_group": "R-3m", "property": "refractive index and optical absorption", "method": {"name": "r²SCAN+rVV10 by independent particles, moved to HSE06's gap, without excitons, local fields, phonons or spin–orbit coupling", "program": "dft", "known_error": "In our tests on 54 crystals with direct gaps over 1.2 eV, it missed the refractive index measured below the gap by 3% on average, while Abbe numbers were about a quarter too high, and absorption near the edge was often only half the measured."}, "notes": ["If p, d or f levels of Bi form a band edge, spin–orbit coupling mixes them, which can brighten a weak or forbidden transition, though not one that parity forbids.", "The onsets share the error of HSE06's gap. In our tests on 56 compounds of Tl, Pb or Bi, HSE06 without spin–orbit coupling missed the measured gap by 0.5 eV on average, and was usually too wide.", "Coordinates of k are in the reciprocal axes of the conventional cell.", "The remaining notes are on the crystal's structure and ground state.", "Without spin–orbit coupling, the gap in r²SCAN+rVV10 of a compound of Pb, Bi or Po can be far wider than the real one, as it is in PbTe and Bi₂Te₃.", "With spin–orbit coupling a gap in r²SCAN+rVV10 is usually too narrow, so it needn't be nearer the real one than the gap without."], "caution": "Some of these results are doubtful; see the notes after them.", "structure": {"cell": {"a": 7.524, "c": 37.013}, "sites": [["Cs", "6c", 0, 0, 0.1258], ["Cs", "6c", 0, 0, 0.3765], ["Bi", "6c", 0, 0, 0.2454], ["Cd", "3a", 0, 0, 0], ["Cl", "18h", 0.1624, 0.8376, 0.9595], ["Cl", "18h", 0.166, 0.834, 0.2073]], "relaxed_in": "r²SCAN+rVV10", "starting_structure": "a calculated one from the Open Quantum Materials Database"}, "values": {"refractive_index_at_long_wavelengths": 1.87, "electronic_permittivity": 3.49, "refractive_index_at_589_nm": 1.92, "birefringence_at_long_wavelengths": 0.002, "birefringence_at_589_nm": 0.002, "abbe_number": 22, "onset_of_direct_absorption_at_1_per_μm_eV": 4.13, "onset_above_band_gap_eV": 0.27, "onset_of_direct_absorption_at_10_per_μm_eV": 4.34, "direct_absorption_at_589_nm_per_μm": 0, "efficiency_of_an_ideal_solar_cell_0.5_μm_thick_by_direct_absorption_percent": 0.0}, "ground_state": {"method": "r²SCAN+rVV10", "program": "dft", "energy_above_hull_meV_per_atom": 0, "magnetic_order": "none"}, "notes_on_the_results": {"notes": ["Every transition is moved up by 0.52 eV, which makes the least direct gap 3.86 eV, as in HSE06. That is also its band gap.", "The transition across r²SCAN+rVV10's least direct gap, at the zone-boundary point k = (0, 0.5, 1), is forbidden or nearly so: its Kane energy 2|p|²/m is under 0.01 eV. The first transition at that point whose mean Kane energy is 1 eV or more lies 0.53 eV higher.", "The polarisations' onsets lie close together: their spread, from where one reaches 1 per μm to where all do, is 0.03 eV.", "Up to 11 eV, the mean ε₂, smoothed, has peaks of 1.7 at 4.5 eV, 4.7 at 5.4 eV, 5.1 at 6.3 eV and 3.9 at 9.2 eV.", "Spin–orbit coupling, which is left out, narrows the band gap by 0.45 eV, and may move the onsets by as much."]}, "run_times": {"this_property": ["HSE06 single point with band energies (19 atoms, 16 k-points, bands at 2 k-points): 31 s on 16 vCPUs (AMD EPYC).", "r²SCAN+rVV10 single point with independent-particle optics, 2 runs (19 atoms, 32 k-points): 44 s (1 k-point for the optics, 44 empty bands) and 14 min (105 empty bands) on 4 vCPUs (AMD EPYC).", "Together these used 69 vCPU-minutes."]}}